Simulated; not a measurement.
{"formula": "Cr2IrTe6", "space_group": "C2/m", "property": "Mössbauer parameters", "of": {"nucleus": "193Ir"}, "method": {"name": "r²SCAN+rVV10", "program": "dft", "known_error": "These runs use the DFT code's usual PAW data, as the ground state did."}, "notes": ["The hyperfine field rests on the calculated magnetic order, leaves out its orbital and dipolar parts, which can be as large, and isn't given as a value. It has hardly been tested at this nucleus, and may be several times off.", "Spin–orbit coupling is left out, which can move the gradients at and beside Ir and Te. In our tests it moved some heavy elements' by next to nothing, and Bi's in Bi₂Se₃ by over half.", "The gradients are those of the magnetic state, whose order, uneven filling of the orbitals or slight distortion can give a site a gradient or an asymmetry that the structure's symmetry forbids.", "The remaining notes are on the crystal's structure and ground state.", "r²SCAN+rVV10 can give a metal moments that are too large, or that the real one lacks, and can choose the wrong order."], "structure": {"cell": {"a": 13.497, "b": 3.91, "c": 8.896, "beta": 101.44}, "sites": [["Cr", "4i", 0.3294, 0, 0.6616], ["Ir", "2a", 0, 0, 0], ["Te", "4i", 0.0291, 0, 0.3054], ["Te", "4i", 0.3099, 0, 0.3532], ["Te", "4i", 0.3641, 0, 0.9728]], "relaxed_in": "r²SCAN+rVV10", "starting_structure": "a calculated one from the Alexandria database"}, "values": {"sites": {"Ir": {"isomer_shift_mm_per_s": -0.57, "quadrupole_splitting_mm_per_s": 0.58, "Vzz_1e21_V_per_m2": 3.52, "asymmetry": 0.64, "Vzz_axis": "at 53° to its shortest bond (to Te)", "contact_hyperfine_field_T": null}}}, "ground_state": {"method": "r²SCAN+rVV10", "program": "dft", "energy_above_hull_meV_per_atom": 56, "magnetic_order": "antiferromagnetic"}, "notes_on_the_results": {"notes": ["The parameters are for atoms at rest. Velocities are for the γ ray of 73 keV. The splitting has the sign of eQVzz, for the ground level's tabulated quadrupole moment Q of +751 mb (Stone, IAEA, INDC(NDS)-0833, 2021).", "At Ir the calculation gives a contact hyperfine field of size 53.2 T.", "By Löwdin's projections in the DFT code, Ir's d orbitals hold 8.10 electrons, and dxy + dx²−y² − (dxz + dyz)/2 − dz² is +0.03, with z along the axis of Vzz. These counts move charge from anions to cations, so they compare only between sites with like neighbours, and to about 0.03 electron. A positive imbalance makes Vzz more positive, but uneven p orbitals, which aren't counted, often outweigh it.", "The isomer shift is against Ir metal, from the density at the nucleus by a straight line that is fitted to the measured shifts of 7 sites. So few sites make the known error itself unsure, and five of them are complex ions, which we calculated in salts of our own choice."]}, "run_times": {"this_property": ["r²SCAN+rVV10 single point with electric field gradients (18 atoms, 400 k-points, spin-polarised): 3.2 min on 16 vCPUs (Intel Xeon).", "r²SCAN+rVV10 single point with electric field gradients on a coarser k-mesh as a check (18 atoms, 216 k-points, spin-polarised): 99 s on 16 vCPUs (Intel Xeon).", "r²SCAN+rVV10 single point (18 atoms, 240 k-points, spin-polarised): 73 s on 16 vCPUs (AMD EPYC).", "Together these used 98 vCPU-minutes."]}}